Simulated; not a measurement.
{"formula": "Rb3RhO3", "space_group": "Cmcm", "property": "orbital make-up of the electronic states", "method": {"name": "r²SCAN, with Löwdin's projections of the states", "program": "our DFT code", "known_error": "In our tests on 61 crystals, our DFT code and VASP agreed within 0.05 eV on a centre and 1 point on a share nine times in ten, but another choice of orbitals often changes a share by 10 to 60% of itself, and typically moves a centre by 0.1 eV, or by 0.3 for an early metal's d and 0.7 for a metal's p."}, "notes": ["Our DFT code projects the states on free atoms' orbitals, made orthogonal by Löwdin's method, and our own script averages over energy, so counts and shares are approximate.", "A shell's centre is the mean energy of the middle 80% of its filled states, over all its element's atoms, and its marks are the means around their 10% and 90% points. Its count includes its share of the bonds, so a formally empty shell has one too.", "What a shell has below the lowest energy that is counted, as in the 2s bands of N, O and F, is left out, so its count can be short.", "Energies are from the valence-band top, and states are counted down to −12 eV, or −17 for Rb 4p. A shell may have gaps between its marks, so its centre is a mean and needn't be a level. Weight in a distant band can pull a mark far out, and the centre too.", "The shares of the highest filled and the lowest empty state are means over any states that are degenerate with them. Those within 0.3 eV can differ, since a flatter band nearby can outweigh that state.", "The rest of the states lies in shells that aren't named, such as most elements' outer s, or in no orbital, as between the atoms. Most metals' empty p shells aren't projected on, so their neighbours' counts and shares take in part of that weight.", "These states are calculated without spin–orbit coupling, which would split Rb 4p.", "The remaining notes are on the crystal's structure and ground state.", "In our tests on compounds of Rh, Ir, Pd, Pt or Au with oxygen or a halogen, the gap in r²SCAN was typically 30 to 50% narrower than HSE06's, which may itself be too wide."], "values": {"filled_shells": {"Rb 4p": {"electrons_per_atom": 5.9, "centre_eV": -11.67, "lower_mark_eV": -12.2, "upper_mark_eV": -11.4}, "Rh 4d": {"electrons_per_atom": 7.4, "centre_eV": -3.04, "lower_mark_eV": -5.9, "upper_mark_eV": -0.2}, "O 2p": {"electrons_per_atom": 5.0, "centre_eV": -3.7, "lower_mark_eV": -5.7, "upper_mark_eV": -1.2}}, "shares_within_0.3_eV_of_the_valence_band_top_percent": {"Rh 4d": 53, "O 2p": 44, "the rest": 3}, "shares_within_0.3_eV_of_the_conduction_band_bottom_percent": {"Rh 4d": 46, "O 2p": 43, "the rest": 11}, "shares_of_the_highest_filled_state_percent": {"Rh 4d": 52, "O 2p": 47, "the rest": 2}, "shares_of_the_lowest_empty_state_percent": {"Rh 4d": 45, "O 2p": 39, "the rest": 16}}, "structure": {"cell": {"a": 9.262, "b": 11.507, "c": 5.792}, "sites": [["Rb", "4c", 0, 0.1089, 0.25], ["Rb", "8g", 0.1965, 0.3851, 0.25], ["Rh", "4c", 0, 0.7056, 0.25], ["O", "4c", 0, 0.8659, 0.25], ["O", "8g", 0.175, 0.6307, 0.25]], "relaxed_in": "r²SCAN", "starting_structure": "a calculated one from the Alexandria database"}, "ground_state": {"method": "r²SCAN", "program": "our DFT code", "energy_above_hull_meV_per_atom": 0, "magnetic_order": "none"}, "notes_on_the_results": {"notes": ["The highest energy at which Rb 4p holds most of the states is −11.27 eV, and the next band begins 5.30 eV above that."]}, "run_times": {"this_property": ["Our DFT code, r²SCAN single point with density of states (14 atoms, 80 k-points, 640-point k-mesh for the density of states): 23 s on 16 vCPUs (Intel Xeon)."]}}